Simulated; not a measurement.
{"formula": "BaZr4(PO4)6", "space_group": "R-3", "property": "point defect", "of": {"defect": "Nb on Zr's site", "site": ["Zr", "6c", 0, 0, 0.3522]}, "method": {"name": "r²SCAN supercell at one k-point, searched from several starting structures in PBEsol, corrected for its size, and set against HSE06's band edges", "program": "VASP 6.6.1, with our DFT code for the band edges and the permittivity, and pydefect 0.10.1 for the correction"}, "notes": ["Each charge's spin was chosen at a k-point that splits degenerate levels, and in PBEsol unless another came close there, so a higher one may be the true one. Only the nearest neighbours are listed, so longer bonds may be left out.", "The remaining notes are on the crystal's structure and ground state.", "The gap in r²SCAN is typically 20 to 30% too narrow, by our tests."], "caution": "Some of these results are doubtful; see the notes after them.", "values": {"stable_charges": null, "transition_levels": null}, "structure": {"cell": {"a": 8.673, "c": 24.121}, "sites": [["Ba", "3a", 0, 0, 0], ["Zr", "6c", 0, 0, 0.1509], ["Zr", "6c", 0, 0, 0.3522], ["P", "18f", 0.0049, 0.2885, 0.7483], ["O", "18f", -0.0201, 0.1818, 0.8013], ["O", "18f", -0.0047, 0.8129, 0.9073], ["O", "18f", 0.0733, 0.223, 0.7002], ["O", "18f", 0.0573, 0.2194, 0.3989]], "relaxed_in": "r²SCAN", "starting_structure": "a measured one from the Crystallography Open Database"}, "ground_state": {"method": "r²SCAN", "program": "our DFT code", "energy_above_hull_meV_per_atom": 0, "magnetic_order": "none"}, "notes_on_the_results": {"notes": ["Charges from +1 to −3 were calculated, in a supercell of 105 atoms whose images lie 9.5 Å apart. There, at one mean-value k-point, away from Γ, VASP relaxed 23 defect structures with PBEsol, and then, with r²SCAN, the best at each charge that the defect held. A relaxation stops, often at its first step in the second functional, once it is predicted to gain under 4 meV more in the first or 8 meV in the second, and that gain is counted. One that runs out of steps may have up to 50 meV left. The size correction (after Kumagai and Oba) uses a static permittivity of 9.3 to 12.1 by axis. Of two sites it is on the one that is lowest at a charge of +1, by 0.19 eV in PBEsol. Its other charges were started only there, and on another site its levels may differ.", "The band edges are HSE06's, by our DFT code, 6.4 eV apart. Aligned by the mean electrostatic potential, HSE06's valence-band top lies 0.82 eV below r²SCAN's, and its conduction-band bottom 0.37 eV above r²SCAN's, whose gap is 5.24 eV with the supercell's settings. Unless it is said below, a deep level stays put while those edges move, so its depth changes by that edge's shift.", "The defect's levels aren't settled, since at a charge of 0 a run didn't finish or didn't settle.", "The study goes on without counting those runs of the defect, so none of the numbers below is settled. As the Fermi level rises through the gap, the defect's charge goes from +1 to 0, then −1, then −2. (+1/0) lies 4.06 eV above the valence-band top and 2.37 eV below the conduction-band bottom. (0/−1) lies 5.05 eV above the valence-band top and 1.37 eV below the conduction-band bottom. (−1/−2) lies 6.18 eV above the valence-band top and 0.25 eV below the conduction-band bottom. A missing state could only deepen the donor level.", "At a charge of +1, it has 6 O at 1.97 to 2.03 Å, where Zr had 6 O at 2.05 to 2.12 Å. At a charge of 0, with one unpaired electron and 90% of the atoms' spin on one Nb, it has 6 O at 1.98 to 2.14 Å, where Zr had 6 O at 2.05 to 2.12 Å. At a charge of −1, with two unpaired electrons and 95% of the atoms' spin on one Nb, it has 6 O at 2.11 to 2.22 Å, where Zr had 6 O at 2.05 to 2.12 Å. At a charge of −2, with three unpaired electrons and 87% of the atoms' spin on one Nb, it has 6 O at 2.18 to 2.28 Å, where Zr had 6 O at 2.05 to 2.12 Å.", "Formation energy, not settled: 0.19 eV with the Fermi level in mid-gap (−3.03 eV at the valence-band top and −0.59 eV at the conduction-band bottom), under the conditions of growth that favour the defect most, with chemical potentials, counted from the elements at 0 K, of −2.10 eV for Nb and −5.19 eV for Zr, in equilibrium with solid BaZr(PO₄)₂ from the Materials Project, solid NbP from the Materials Project, solid NbO(PO₄) from the Materials Project and solid ZrNb(PO₄)₃ from the Materials Project. Where the energy is below zero, the defect would form until it had moved the Fermi level.", "At a charge of 0 the defect can capture a hole from the valence-band top, which frees 4.06 eV. Its luminescence isn't settled, since its levels aren't, so these numbers are only for information. The atoms then move, by 5.2 amu^½ Å in mass-weighted distance, and give 1.16 eV to phonons, so the emission peaks at 2.90 eV. Of that relaxation, 0.42 eV is the correction for the cell's size, mostly for the ions' polarisation beyond it. The motion and its forces are only those within the cell. By the forces that set off that motion, the phonons' mean energy is 102 meV, and so the Huang–Rhys factor is 11. That makes the band 0.81 eV wide at half its height in the cold, and 0.83 eV at 300 K. The two states' parabolas cross 1.8 eV up, which is the classical barrier to capture without light. Any error in HSE06's gap passes into these energies.", "At a charge of 0 at least one starting structure didn't settle, or rearranged the whole cell, and is left out. Where Nb has a partly filled d or f shell, its levels are less sure, since r²SCAN misplaces such a shell. That near the conduction-band bottom, and at so high a charge, (−1/−2) may not lie in the gap at all, given the error of the correction for the cell's size."], "on_the_method": {"known_error": "Twenty donors' levels were 0.15 eV from measured ones on average, but the seven deeper than 0.1 eV were 0.4 off and the worst 1.4; formation energies were 0.5 eV off for Schottky and Frenkel pairs, nearly all in halides, and a like calculation of neutral oxygen vacancies was 0.8 eV off."}}, "run_times": {"this_property": ["Our DFT code, r²SCAN single point (35 atoms, 25 k-points): 15 s on 4 vCPUs (AMD EPYC).", "Our DFT code, HSE06 single point with band energies (35 atoms, 16 k-points, bands at 2 k-points): 2.0 min on 16 vCPUs (AMD EPYC).", "Our DFT code, r²SCAN single point with band energies (35 atoms, 50 k-points, bands at 4 k-points): 12 s on 16 vCPUs (AMD EPYC).", "Our DFT code, r²SCAN DFPT Γ-point phonons, permittivity and Born charges with their ground state (35 atoms, 25 k-points, further k-points of its own for the field's response): 83 s on 16 vCPUs (AMD EPYC).", "pydefect, finite-size charge corrections, 27 runs: 2 to 6 s each on 4 vCPUs (Intel Xeon), summing to 78 s.", "Its runs, timed or not, include those on the perfect crystal, and any on an element, but not those behind its hull of competing phases."]}}